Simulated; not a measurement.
{"formula": "Y10Ga3Te3", "space_group": "P-62m", "property": "electric field gradients and quadrupole couplings", "method": {"name": "r²SCAN", "program": "dft", "known_error": "In our tests on 74 crystals, 83 quadrupole couplings of various elements lay typically 10% from the measured ones, and within 25% four times in five, though small ones can be far off."}, "notes": ["The gradients are for atoms at rest. Vzz is the tensor's principal value of largest size. A coupling is the size of eQVzz/h, for the isotope's tabulated quadrupole moment Q (Stone, IAEA, INDC(NDS)-0833, 2021). A site's number counts its element's sites in the structure's order.", "Spin–orbit coupling is left out, which can move the gradients at and beside Te. In our tests it moved some heavy elements' by next to nothing, and Bi's in Bi₂Se₃ by over half."], "caution": "Some of these results are doubtful; see the notes after them.", "values": {"sites": {"Y1": {"Vzz_1e21_V_per_m2": -9.33, "asymmetry": 0.95}, "Y2": {"Vzz_1e21_V_per_m2": 0.98, "asymmetry": 0.87}, "Y3": {"Vzz_1e21_V_per_m2": 3.51, "asymmetry": 0.0}, "Ga": {"Vzz_1e21_V_per_m2": 5.12, "asymmetry": 0.2, "Vzz_axis": "along c", "isotope": "69Ga", "quadrupole_coupling_size_MHz": 21.2, "highest_NQR_line_MHz": 10.7}, "Te": {"Vzz_1e21_V_per_m2": -4.51, "asymmetry": 0.84}}}, "structure": {"cell": {"a": 8.789, "c": 6.399}, "sites": [["Y", "3f", 0.2419, 0, 0], ["Y", "3g", 0.7562, 0, 0.5], ["Y", "4h", "1/3", "2/3", 0.2419], ["Ga", "3f", 0.6101, 0, 0], ["Te", "3g", 0.3919, 0, 0.5]], "relaxed_in": "r²SCAN", "starting_structure": "a calculated one from the Alexandria database"}, "ground_state": {"method": "r²SCAN", "program": "dft", "energy_above_hull_meV_per_atom": 36, "magnetic_order": "none"}, "notes_on_the_results": {"notes": ["By Löwdin's projections, Ga's p orbital along the axis of Vzz holds 0.88 electrons, and the two across it 0.97 each on average. These counts move charge from anions to cations, so they compare only between sites with like neighbours, and to about 0.03 electron. In our tests an imbalance of under 0.2 electron followed the gradient poorly.", "At Y1, Y2, Y3 and Te, a coarser mesh of k-points may change the gradient by up to a quarter, or by 0.04 × 10²¹ V/m² where it is small.", "Where the asymmetry is near 1, Vzz's sign and axis say little."]}, "run_times": {"this_property": ["r²SCAN single point with electric field gradients (16 atoms, 640 k-points): 38 s on 16 vCPUs (AMD EPYC).", "r²SCAN single point with electric field gradients (16 atoms, 288 k-points): 68 s on 4 vCPUs (AMD EPYC).", "r²SCAN single point (16 atoms, 288 k-points): 82 s on 4 vCPUs (AMD EPYC).", "Together these used 20 vCPU-minutes."]}}